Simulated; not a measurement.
{"material": "amorphous La₆₁Hf₂₀Al₁₉ oxide", "family": "amorphous high-κ oxides", "design": {"base": "La", "second": "Hf", "second_percent": 20, "third": "Al", "third_percent": 19, "fourth": null, "fourth_percent": 0, "nitrogen": 0}, "nominal_atomic_percent": {"Al": 7.31, "Hf": 7.69, "La": 23.46, "O": 61.54}, "method": "One cell of this glass, which learned potentials quenched from the melt and DFT then relaxed. One cell's values scatter about the glass's. Springs kept the hot anions from pairing. So fast a quench leaves more disorder than a real glass has, and the composition may really crystallise or unmix. VASP then calculated the cells in r²SCAN+rVV10 at one k-point, without spin. A cell counts as relaxed if no force is over 0.15 eV/Å. A learned potential proposes how the ions follow a strain or a field, and directions in which it slides are pinned. That can leave one cell's modulus a fifth too high. The moduli are Voigt's averages, an upper bound. Neighbours are counted within 1.32 times the cation's usual distance to its three nearest anions, and their means are over the cations. The mean bond length averages each kind of bond's median. The formation energy is from the elements' crystals and molecules, whose runs had their own cutoff and k-meshes, with no correction. The electrons' responses are plain r²SCAN's. The spectrum is of independent electrons on a finer mesh, with the empty bands raised by HSE06's shift. Tauc's line is fitted where α is 30,000 to 200,000 per cm, and no gap is given where it ends well below the cells' lowest transitions. The index is at 633 nm, from ε∞ in a finite field, with that spectrum's dispersion.", "check_against_measurements": {"summary": "Against measurements on dense films and bulk glasses of oxides and oxynitrides, this method's mean error, and its root-mean-square error in a change, were: density 1% low and 5% (45 cases); Young's modulus 18% low and 21% (29 cases); index 1% high and 3% (34 cases); dielectric constant κ 3% low and 37% (76 cases); Tauc gap 13% low and 23% (31 cases, and 1 with no value). Over amorphous materials of all sorts, they were 1% high and 2% for 50 bond lengths, and 1% high and 13% for 53 coordination numbers. No formation energy or thermal conductivity was compared.", "properties": {"density": {"bar": "met", "least_change_taken_as_resolved": "12%"}, "Young's modulus": {"bar": "missed, with an error in a change of 21% (23% among films), against a bar of 11% and 64% for predicting no change", "least_change_taken_as_resolved": "26%"}, "refractive index": {"bar": "missed, with an error in a change of 4.1% among films, against a bar of 3.5% and 19% for predicting no change", "least_change_taken_as_resolved": "7%"}, "dielectric constant κ": {"bar": "missed, with an error in a change of 37% (45% among films), against a bar of 15% and 90% for predicting no change", "least_change_taken_as_resolved": "57%"}, "Tauc gap": {"bar": "missed, with an error in a change of 23%, against a bar of 9% and 39% for predicting no change", "least_change_taken_as_resolved": "26%"}, "mean bond length": {"bar": "missed, with an error in a change of 2.7% among films, against a bar of 2% and 22% for predicting no change", "least_change_taken_as_resolved": "4%"}, "mean coordination number": {"bar": "missed, with an error in a change of 13% (15% among films), against a bar of 10% and 69% for predicting no change", "least_change_taken_as_resolved": "17%"}}}, "known_limit": "In the comparison with measurements, five of nine films with much La or Zr had a calculated κ of 1.6 to 1.8 times the measured one, though two of LaLuO₃ had a third too little. So a rise in κ that comes from adding either may not be real.", "atoms_in_the_cell": {"Al": 7, "Hf": 8, "La": 23, "O": 61}, "density_g_per_cm3": 6.423, "youngs_modulus_gpa": 87.741, "mean_coordination": 6.053, "mean_bond_length_angstrom": 2.322, "formation_energy_ev_per_atom": -3.657, "static_dielectric_constant": 25.506, "refractive_index": 2.004, "tauc_gap_ev": 5.466, "bulk_modulus_gpa": 78.407, "shear_modulus_gpa": 33.4, "electronic_dielectric_constant": 3.904, "hse06_gap_between_levels_at_gamma_ev": 5.13, "failures": [], "structure_from_the_learned_potential": {"cubic_cell_side_angstrom": 11.439, "positions_angstrom": {"Al": [[5.237, 10.311, 11.266], [9.258, 6.653, 2.397], [1.631, 5.163, 8.819], [5.405, 7.878, 6.442], [7.582, 0.071, 4.14], [2.129, 3.241, 11.205], [6.664, 2.97, 8.268]], "Hf": [[3.425, 2.17, 7.784], [11.051, 1.009, 0.731], [5.212, 4.165, 2.807], [7.655, 10.742, 1.453], [9.866, 6.318, 8.551], [11.269, 2.495, 9.001], [11.177, 4.92, 0.391], [1.174, 7.54, 3.874]], "La": [[9.05, 8.492, 5.126], [6.033, 10.905, 7.658], [2.543, 10.28, 2.13], [3.16, 8.329, 8.836], [5.677, 8.045, 3.1], [11.295, 0.318, 4.134], [2.917, 6.59, 0.681], [5.273, 2.069, 0.075], [8.59, 2.897, 2.772], [7.736, 5.201, 11.272], [2.253, 11.295, 10.088], [10.724, 10.097, 8.097], [8.619, 0.572, 10.025], [7.458, 5.383, 5.565], [3.335, 5.539, 5.734], [4.923, 5.196, 9.273], [11.21, 4.729, 5.77], [10.906, 8.82, 0.19], [8.988, 2.103, 6.435], [1.779, 3.062, 3.238], [7.461, 8.36, 10.169], [2.616, 10.121, 5.728], [4.662, 1.118, 4.148]], "O": [[6.638, 3.701, 4.094], [10.585, 7.377, 3.376], [1.06, 9.572, 4.052], [2.229, 8.934, 11.08], [1.411, 5.457, 4.153], [2.555, 7.89, 2.515], [10.456, 3.725, 7.743], [0.136, 10.782, 1.734], [4.273, 0.939, 9.092], [0.441, 6.107, 8.007], [5.226, 6.807, 5.033], [3.845, 3.752, 4.371], [5.13, 9.477, 9.739], [1.68, 9.958, 8.025], [7.954, 9.942, 3.366], [4.689, 6.003, 2.287], [1.659, 4.319, 1.086], [0.342, 2.5, 5.105], [10.303, 2.402, 10.751], [6.572, 0.078, 11.212], [10.184, 1.014, 8.175], [7.894, 6.364, 9.061], [2.164, 7.659, 5.605], [6.633, 3.472, 9.952], [8.072, 10.158, 8.706], [2.747, 6.176, 9.734], [10.128, 8.116, 9.36], [9.245, 4.021, 4.833], [0.47, 6.674, 0.591], [6.648, 3.69, 1.371], [9.689, 4.957, 1.787], [8.866, 7.302, 0.807], [6.706, 0.744, 2.727], [2.512, 4.194, 7.633], [0.964, 4.041, 10.063], [5.777, 6.482, 10.934], [3.682, 0.9, 6.308], [9.995, 5.229, 10.294], [5.072, 3.332, 7.628], [9.011, 1.065, 4.268], [7.691, 3.859, 7.206], [10.309, 10.307, 5.869], [7.887, 6.828, 3.52], [4.281, 10.071, 3.787], [4.666, 6.765, 7.601], [8.977, 0.861, 1.116], [6.078, 9.353, 1.068], [4.427, 9.28, 6.877], [7.032, 8.432, 6.252], [7.325, 1.378, 8.193], [2.288, 0.709, 3.633], [9.524, 6.52, 6.509], [4.146, 2.624, 2.054], [11.195, 11.068, 10.415], [3.686, 3.493, 10.533], [1.544, 1.638, 0.16], [6.602, 0.31, 5.524], [1.612, 1.662, 8.619], [8.791, 9.888, 0.056], [3.928, 11.286, 0.406], [11.086, 2.215, 2.312]]}}, "structure_relaxed_by_dft": {"cubic_cell_side_angstrom": 11.438, "positions_angstrom": {"Al": [[5.226, 10.316, 11.257], [9.272, 6.632, 2.399], [1.618, 5.159, 8.814], [5.424, 7.862, 6.444], [7.574, 0.062, 4.135], [2.12, 3.238, 11.188], [6.672, 2.992, 8.277]], "Hf": [[3.431, 2.179, 7.81], [11.04, 1.005, 0.73], [5.217, 4.173, 2.807], [7.631, 10.746, 1.446], [9.853, 6.284, 8.545], [11.26, 2.498, 8.989], [11.186, 4.915, 0.391], [1.192, 7.547, 3.875]], "La": [[9.063, 8.496, 5.102], [6.006, 10.931, 7.679], [2.558, 10.302, 2.142], [3.167, 8.321, 8.841], [5.689, 8.057, 3.111], [11.301, 0.331, 4.128], [2.927, 6.597, 0.676], [5.265, 2.078, 0.08], [8.593, 2.894, 2.779], [7.743, 5.201, 11.286], [2.248, 11.294, 10.081], [10.703, 10.088, 8.103], [8.607, 0.589, 10.026], [7.452, 5.384, 5.565], [3.336, 5.53, 5.741], [4.917, 5.198, 9.291], [11.187, 4.751, 5.749], [10.887, 8.816, 0.195], [8.969, 2.087, 6.425], [1.787, 3.085, 3.23], [7.466, 8.366, 10.146], [2.626, 10.114, 5.74], [4.676, 1.154, 4.179]], "O": [[6.624, 3.676, 4.106], [10.6, 7.347, 3.385], [1.053, 9.566, 4.063], [2.282, 8.942, 11.062], [1.424, 5.453, 4.152], [2.554, 7.912, 2.498], [10.45, 3.743, 7.741], [0.146, 10.774, 1.728], [4.284, 0.936, 9.106], [0.432, 6.099, 7.992], [5.226, 6.788, 5.035], [3.855, 3.733, 4.386], [5.129, 9.486, 9.725], [1.678, 9.951, 8.037], [7.938, 9.932, 3.36], [4.696, 6.013, 2.286], [1.67, 4.321, 1.072], [0.324, 2.5, 5.1], [10.287, 2.382, 10.736], [6.559, 0.083, 11.209], [10.18, 1.016, 8.167], [7.886, 6.349, 9.065], [2.187, 7.654, 5.605], [6.637, 3.47, 9.969], [8.059, 10.169, 8.702], [2.732, 6.173, 9.727], [10.119, 8.097, 9.352], [9.233, 4.006, 4.825], [0.466, 6.678, 0.599], [6.649, 3.697, 1.379], [9.686, 4.944, 1.781], [8.879, 7.298, 0.812], [6.698, 0.748, 2.728], [2.512, 4.195, 7.633], [0.952, 4.042, 10.059], [5.767, 6.479, 10.946], [3.717, 0.894, 6.339], [9.996, 5.213, 10.295], [5.078, 3.351, 7.644], [9.007, 1.051, 4.258], [7.705, 3.873, 7.219], [10.302, 10.318, 5.876], [7.892, 6.81, 3.51], [4.284, 10.08, 3.803], [4.7, 6.749, 7.605], [8.972, 0.857, 1.117], [6.054, 9.355, 1.065], [4.448, 9.266, 6.87], [7.058, 8.382, 6.218], [7.317, 1.395, 8.194], [2.292, 0.732, 3.649], [9.524, 6.525, 6.496], [4.127, 2.656, 2.045], [11.181, 11.061, 10.418], [3.67, 3.46, 10.49], [1.521, 1.64, 0.138], [6.622, 0.319, 5.535], [1.609, 1.67, 8.601], [8.777, 9.888, 0.06], [3.926, 11.299, 0.415], [11.096, 2.218, 2.306]]}}, "run_times": ["melt and quench on the learned potential PET-MAD-S 1.6 (with VASP's single points, to correct its pressure), 6 runs (96 to 101 atoms): 3,676 to 7,385 s each on 4 vCPUs (AMD EPYC, Intel Xeon).", "r²SCAN+rVV10 relaxation in VASP, 6 runs (96 to 101 atoms): 611 to 2,107 s each on 16 vCPUs (AMD EPYC, Intel Xeon).", "r²SCAN response to a field in VASP, 4 runs (99 to 101 atoms): 2,845 to 3,979 s each on 16 vCPUs (AMD EPYC).", "r²SCAN+rVV10 force constants in VASP, 4 runs (99 to 101 atoms): 708 to 1,812 s each on 16 vCPUs (AMD EPYC, Intel Xeon).", "r²SCAN+rVV10 elastic constants in VASP, 6 runs (96 to 101 atoms): 1,359 to 4,608 s each on 16 vCPUs (AMD EPYC, Intel Xeon).", "HSE06 levels in VASP, 4 runs (99 to 101 atoms): 327 to 755 s each on 16 vCPUs (AMD EPYC, Intel Xeon).", "r²SCAN optical spectrum in VASP, 4 runs (99 to 101 atoms): 1,370 to 1,647 s each on 16 vCPUs (AMD EPYC)."]}